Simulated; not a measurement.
{"formula": "Ta3FeRu2", "space_group": "Cmmm", "property": "orbital make-up of the electronic states", "method": {"name": "r²SCAN, with Löwdin's projections of the states", "program": "our DFT code", "known_error": "In our tests on 61 crystals, our DFT code and VASP agreed within 0.05 eV on a centre and 1 point on a share nine times in ten, but another choice of orbitals often changes a share by 10 to 60% of itself, and typically moves a centre by 0.1 eV, or by 0.3 for an early metal's d and 0.7 for a metal's p."}, "notes": ["Our DFT code projects the states on free atoms' orbitals, made orthogonal by Löwdin's method, and our own script averages over energy, so counts and shares are approximate.", "A shell's centre is the mean energy of the middle 80% of its filled states, over all its element's atoms, and its marks are the means around their 10% and 90% points. Its count includes its share of the bonds, so a formally empty shell has one too.", "Energies are from the Fermi level, and states are counted down to −12 eV, or −17 for Ta 5d. A shell may have gaps between its marks, so its centre is a mean and needn't be a level. Weight in a distant band can pull a mark far out, and the centre too.", "Densities of states are of both spins, and are converged to about 5%, except beside narrow peaks and in dips. Those at the Fermi level are averaged over about 0.1 eV, so beside a steep edge they take in its tail.", "The rest of the states lies in shells that aren't named, such as most elements' outer s, or in no orbital, as between the atoms. Most metals' empty p shells aren't projected on, so their neighbours' counts and shares take in part of that weight.", "These states are calculated without spin–orbit coupling, which would split Ta 5d.", "The remaining notes are on the crystal's structure and ground state.", "r²SCAN puts the magnetic metals Cr, Fe and Co too low in energy beside many of their compounds, so one that has been made can seem unstable, most of all where that element is among its competing phases.", "r²SCAN can give a metal moments that are too large, or that the real one lacks, and can choose the wrong order."], "caution": "The crystal's structure or ground state is in some doubt; see the notes after the results.", "values": {"filled_shells": {"Ta 5d": {"electrons_per_atom": 3.9, "centre_eV": -3.26, "lower_mark_eV": -5.4, "upper_mark_eV": -0.8}, "Fe 3d": {"electrons_per_atom": 6.8, "centre_eV": -2.41, "lower_mark_eV": -4.4, "upper_mark_eV": -0.9}, "Ru 4d": {"electrons_per_atom": 7.3, "centre_eV": -3.63, "lower_mark_eV": -5.4, "upper_mark_eV": -1.8}}, "states_at_the_fermi_level_per_eV_per_atom": 0.41, "mean_states_per_eV_per_atom_in_ranges_from_the_fermi_level": {"−1.5 to 0 eV": 0.64, "−0.3 to 0 eV": 0.45, "0 to 0.3 eV": 0.53, "0 to 1.5 eV": 1.15}, "shares_at_the_fermi_level_percent": {"Ta 5d": 51, "Ru 4d": 27, "Fe 3d": 10, "the rest": 12}, "states_at_the_fermi_level_per_eV_per_atom_of_its_element": {"Ta 5d": 0.42, "Fe 3d": 0.24, "Ru 4d": 0.33}}, "structure": {"cell": {"a": 4.396, "b": 13.212, "c": 6.344}, "sites": [["Ta", "4k", 0, 0, 0.2459], ["Ta", "8n", 0, 0.33, 0.24], ["Fe", "4i", 0, 0.1638, 0], ["Ru", "2b", 0.5, 0, 0], ["Ru", "2c", 0.5, 0, 0.5], ["Ru", "4j", 0, 0.1659, 0.5]], "relaxed_in": "r²SCAN", "starting_structure": "a calculated one from the Alexandria database"}, "ground_state": {"method": "r²SCAN", "program": "our DFT code", "energy_above_hull_meV_per_atom": 23, "magnetic_order": "antiferromagnetic", "kind_of_order_is_decided_in_this_method": false}, "notes_on_the_results": {"notes": ["Within 1.5 eV of the Fermi level the density of states, per eV and atom and averaged over about 0.1 eV, is highest (1.48) at +0.70 eV. Within 1.5 eV of the Fermi level it is lowest (0.41) at the Fermi level.", "The remaining notes are on the crystal's structure and ground state.", "The magnetic order is undecided, since the lowest states are too close to rank with confidence."]}, "run_times": {"this_property": ["Our DFT code, r²SCAN single point with density of states (24 atoms, 150 k-points, 10×10×10 k-mesh for the density of states, spin-polarised): 5.1 min on 16 vCPUs (Intel Xeon)."]}}